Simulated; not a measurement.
{"formula": "Y8InSb3Te4", "space_group": "R-3m", "property": "optical response and colour of a metal", "method": {"name": "r²SCAN+rVV10", "program": "dft", "known_error": "In our tests on 21 metals, its reflectance near 633 nm missed the measured one by 4 percentage points in the median, but by 19 to 28 in copper, TiN and AuAl₂, and in an earlier test by 38 in VN."}, "notes": ["The spectrum is that of independent particles, without local fields or spin–orbit coupling. The free electrons' damping isn't calculated, but taken as 0.1 eV. The transitions between bands are smeared by 0.1 eV, and their lifetimes, which would smooth peaks and dips, are left out.", "A reflectance is a flat surface's at normal incidence, and the colour is that of its mirror reflection in daylight. They and ε are means over polarisations. The film is free-standing and has that mean ε, and the sunlight is AM1.5G. The sphere is far smaller than the wavelength, and a value for a range is a mean over photon energy. The dip is the lowest clear local minimum from 390 to 750 nm, and its place is only rough.", "The lowest plasmon is taken as the first energy at which ε₁ rises through zero with an ε₂ under 2, or under 5 if that zero is sharp. The strongest peak of energy loss can lie far higher. Over 8 eV ε₁ often grazes zero, so the plasmon can be many eV wide, and another zero could have counted. Its energy hasn't been tested against measurement."], "values": {"unscreened_plasma_energy_of_free_electrons_eV": 3.27, "polarisation_of_plasmon_and_onset": "none, as they are those of the mean ε", "lowest_plasmon_eV": 15.17, "interband_onset_eV": null, "reflectance_percent": {"450 nm": 33, "550 nm": 34, "633 nm": 29, "650 nm": 28}, "permittivity_at_633_nm": {"ε1": 6.8, "ε2": 6.4}, "dip_in_reflectance": {"wavelength_nm": 690, "reflectance_percent": 27}, "interband_ε2": {"0.5 eV": 12, "0.75 eV": 13, "1 eV": 12, "1.25 eV": 9.3, "1.5 eV": 7.2, "2 eV": 6.5, "3 eV": 8.6, "5 eV": 9.2}, "colour_CIELAB": {"L*": 64, "a*": -4, "b*": -1, "C*": 4}, "sunlight_absorbed_by_an_opaque_piece_percent": 62, "daylight_through_a_10_nm_film_percent": 45, "width_of_hyperbolic_range_eV": 0.0, "absorption_of_a_small_sphere_in_water_um2_per_um3": {"400 to 700 nm": 13, "700 to 1350 nm": 11}, "mean_interband_ε2_from_800_to_2500_nm": 11}, "structure": {"cell": {"a": 8.73, "c": 21.434}, "sites": [["Y", "6c", 0, 0, 0.2541], ["Y", "18h", 0.1641, 0.8359, 0.079], ["In", "3a", 0, 0, 0], ["Sb", "9e", 0.5, 0, 0], ["Te", "3b", 0, 0, 0.5], ["Te", "9d", 0.5, 0, 0.5]], "relaxed_in": "r²SCAN+rVV10", "starting_structure": "a calculated one from the Alexandria database"}, "ground_state": {"method": "r²SCAN+rVV10", "program": "dft", "energy_above_hull_meV_per_atom": 12, "magnetic_order": "none"}, "notes_on_the_results": {"notes": ["The free electrons' plasma energy is 3.27 eV (3.3 across c and 3.2 along c). The mean ε₁ first rises through zero at 1.18 eV, but with an ε₂ of 11 that is too damped to count as a plasmon. The lowest zero that is sharp, or has little loss, is the plasmon at 15.17 eV.", "Up to 8 eV, the mean ε₂ of the transitions between bands has a local peak of 9.2 at 5.0 eV. It is already over 1 at 0.3 eV, the lowest energy that is looked at, so no onset is given. A clear window, in which it stays under 1 just above the plasmon, is looked for only where the plasmon lies under 5 eV.", "Between 0.5 and 5 eV, a small sphere of it in water absorbs with its most prominent peak at 1.44 eV, where its cross-section for each volume is 13 μm² per μm³ and ε is 1.6 + 8.0i for the polarisation that absorbs most. By 5 eV that cross-section has risen further, to 44. The sphere's plasmon needs ε₁ near −3.5 and a small ε₂.", "From 0.89 eV to 1.22 eV, ε₁ is negative for one polarisation and positive for another, and that is the widest of several such stretches. But to count as hyperbolic it has to be larger in size than ε₂ in both, and no such range is 0.05 eV wide. Within that stretch it comes nearest at 1.10 eV, where ε is −1.1 + 12i across c and 1.1 + 12i along c."]}, "run_times": {"this_property": ["r²SCAN+rVV10 single point with independent-particle optics (16 atoms, 5×5×5 k-mesh, 274 bands, k·p interpolation between the k-points): 64 s on 16 vCPUs (AMD EPYC)."]}}